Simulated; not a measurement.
{"formula": "Ge7F16", "space_group": "Cc", "property": "dielectric response", "method": {"name": "r²SCAN perturbation theory for the field, and r²SCAN+rVV10 finite displacements for the vibrations, at 0 K", "program": "dft", "known_error": "In our tests against measurements, in r²SCAN, electronic permittivities of main-group and closed-shell compounds were typically 4% too high (65 crystals), and static ones from 20 to 40 were 16% off (20, mostly measured at room temperature)."}, "notes": ["The indices and the reflectance, at normal incidence, hold well below the gap and above the vibrations, and the polarisability is by Clausius and Mossotti's relation. A single permittivity is a mean over directions, and the single index and the reflectance follow from the mean electronic permittivity. The principal indices are listed lowest first, and the birefringence is their spread.", "Tensors have x along a and y in the plane of a and b, and a Born tensor is that of the atom at its site's listed position, with a row for each direction of the field. An element's sites are numbered in the structure's order.", "The listed frequencies are harmonic, at Γ and transverse, with each degenerate set given once. Stability away from Γ wasn't calculated.", "The static permittivity is for a cell that keeps its shape, so it leaves out any part from a piezoelectric strain.", "The remaining notes are on the crystal's structure and ground state.", "The gap of a halide in r²SCAN+rVV10 is typically 25 to 35% too narrow, by our tests."], "values": {"static_permittivity": 20.8, "electronic_permittivity": 2.84, "ionic_permittivity": 17.9, "refractive_index": 1.69, "principal_refractive_indices": [1.654, 1.694, 1.71], "birefringence": 0.056, "reflectance_below_the_gap": 0.065, "electronic_polarisability_Å3_per_formula_unit": 30.0, "static_permittivity_tensor": [[21.1, 0, -2.7], [0, 11.0, 0], [-2.7, 0, 30.1]], "electronic_permittivity_tensor": [[2.87, 0, -0.01], [0, 2.73, 0], [-0.01, 0, 2.92]], "born_charges_e": [{"site": "Ge1", "mean": 2.76, "tensor": [[2.84, 0.15, 0.37], [0.05, 2.57, 0.1], [0.18, 0.02, 2.87]]}, {"site": "Ge2", "mean": 2.95, "tensor": [[3.04, 0.02, 0.13], [-0.1, 2.8, 0.06], [0.09, -0.05, 3.01]]}, {"site": "Ge3", "mean": 2.65, "tensor": [[2.78, -0.01, -0.19], [-0.07, 2.61, -0.23], [0, -0.04, 2.56]]}, {"site": "Ge4", "mean": 4.04, "tensor": [[4.12, 0.1, -0.13], [0.01, 3.9, 0], [-0.02, -0.15, 4.1]]}, {"site": "Ge5", "mean": 2.82, "tensor": [[2.78, -0.12, -0.36], [-0.08, 2.67, 0.25], [-0.26, 0.16, 3.01]]}, {"site": "Ge6", "mean": 3.11, "tensor": [[3.19, -0.06, -0.12], [0, 2.85, 0.05], [-0.1, 0.22, 3.29]]}, {"site": "Ge7", "mean": 2.95, "tensor": [[3.08, -0.22, 0.32], [-0.12, 2.76, -0.09], [0.22, -0.02, 3.02]]}, {"site": "F1", "mean": -1.42, "tensor": [[-1.62, -0.68, 0.85], [-0.51, -1.23, 0.33], [1.06, 0.44, -1.42]]}, {"site": "F2", "mean": -1.43, "tensor": [[-1.02, 0.65, -0.29], [0.65, -2.46, 0.7], [-0.31, 0.65, -0.81]]}, {"site": "F3", "mean": -1.23, "tensor": [[-1.15, 0.39, -0.46], [0.63, -1.37, 0.43], [-0.64, 0.34, -1.17]]}, {"site": "F4", "mean": -1.19, "tensor": [[-1.33, 0.35, -0.29], [0.29, -1.0, 0.09], [-0.16, 0.01, -1.24]]}, {"site": "F5", "mean": -1.21, "tensor": [[-1.27, -0.35, 0.19], [-0.27, -1.18, 0.07], [0.14, 0.15, -1.17]]}, {"site": "F6", "mean": -1.25, "tensor": [[-1.32, 0.04, -0.02], [0, -0.99, -0.19], [-0.1, -0.19, -1.44]]}, {"site": "F7", "mean": -1.3, "tensor": [[-0.98, 0.09, 0.51], [0.09, -0.91, -0.41], [0.31, -0.42, -2.01]]}, {"site": "F8", "mean": -1.3, "tensor": [[-1.34, 0.65, 0.66], [0.51, -1.23, -0.38], [0.63, -0.52, -1.34]]}, {"site": "F9", "mean": -1.21, "tensor": [[-1.5, 0.38, 0.01], [0.39, -1.18, -0.02], [-0.05, 0.09, -0.96]]}, {"site": "F10", "mean": -1.27, "tensor": [[-1.23, 0.32, -0.78], [0.55, -1.12, 0.56], [-0.9, 0.35, -1.46]]}, {"site": "F11", "mean": -1.41, "tensor": [[-0.96, -0.7, -0.3], [-0.75, -2.4, -0.81], [-0.24, -0.79, -0.86]]}, {"site": "F12", "mean": -1.45, "tensor": [[-1.51, 0.77, 0.69], [0.62, -1.55, -0.35], [0.8, -0.42, -1.28]]}, {"site": "F13", "mean": -1.42, "tensor": [[-1.72, -0.22, -1.3], [-0.19, -0.72, -0.12], [-1.39, -0.19, -1.81]]}, {"site": "F14", "mean": -1.35, "tensor": [[-1.47, -0.63, 0.82], [-0.34, -1.17, 0.21], [1.01, 0.62, -1.42]]}, {"site": "F15", "mean": -1.41, "tensor": [[-1.72, -0.53, 1.02], [-0.21, -1.01, 0.15], [1.25, 0.51, -1.5]]}, {"site": "F16", "mean": -1.44, "tensor": [[-1.7, -0.09, -1.31], [-0.11, -0.64, -0.01], [-1.52, -0.03, -1.97]]}], "infrared_active_frequencies_cm-1": [32, 39, 45, 47, 53, 54, 56, 59, 60, 61, 61, 63, 66, 69, 70, 71, 75, 78, 78, 80, 83, 83, 87, 90, 91, 91, 98, 99, 103, 106, 109, 109, 110, 111, 118, 119, 119, 122, 126, 130, 130, 133, 134, 138, 141, 144, 144, 149, 152, 156, 163, 164, 165, 167, 169, 173, 181, 186, 191, 195, 200, 203, 204, 206, 210, 212, 213, 214, 217, 220, 221, 225, 230, 231, 233, 240, 241, 249, 251, 265, 267, 271, 276, 282, 288, 297, 300, 302, 304, 310, 312, 312, 315, 319, 319, 322, 326, 329, 331, 333, 336, 336, 341, 342, 348, 349, 356, 357, 376, 388, 389, 397, 404, 421, 437, 443, 452, 464, 470, 475, 485, 497, 508, 554, 557, 564, 572, 573, 576, 587, 589, 611, 618, 621, 623], "permittivity_that_each_adds": [1.18, 0.28, 0.03, 2.74, 0.2, 0.03, 0.04, 0.31, 0.52, 0.0, 0.18, 1.3, 0.46, 0.07, 0.16, 0.53, 0.06, 0.12, 0.06, 0.03, 1.05, 0.0, 0.06, 0.56, 0.08, 0.0, 0.1, 1.93, 0.01, 0.39, 0.0, 0.18, 0.11, 0.02, 0.05, 0.04, 0.13, 0.04, 0.07, 0.2, 0.02, 0.06, 0.03, 0.0, 0.14, 0.0, 0.0, 0.08, 0.29, 0.03, 0.35, 0.18, 0.0, 0.25, 0.01, 0.0, 0.01, 0.0, 0.17, 0.0, 0.01, 0.09, 0.01, 0.09, 0.02, 0.0, 0.28, 0.0, 0.03, 0.0, 0.0, 0.0, 0.0, 0.08, 0.08, 0.01, 0.04, 0.01, 0.0, 0.03, 0.08, 0.15, 0.06, 0.06, 0.28, 0.02, 0.02, 0.01, 0.03, 0.01, 0.03, 0.01, 0.0, 0.11, 0.13, 0.02, 0.05, 0.06, 0.05, 0.01, 0.0, 0.01, 0.08, 0.03, 0.01, 0.07, 0.12, 0.01, 0.0, 0.0, 0.09, 0.07, 0.01, 0.05, 0.01, 0.12, 0.01, 0.01, 0.0, 0.1, 0.01, 0.02, 0.03, 0.0, 0.01, 0.07, 0.0, 0.0, 0.03, 0.01, 0.01, 0.01, 0.03, 0.0, 0.0], "other_optical_frequencies_cm-1": [], "highest_polar_longitudinal_frequency_cm-1": 640}, "structure": {"cell": {"a": 17.753, "b": 7.405, "c": 10.041, "beta": 89.93}, "sites": [["Ge", "4a", 0, 0.0583, 0], ["Ge", "4a", 0.0712, 0.4144, 0.6649], ["Ge", "4a", 0.1373, 0.1462, 0.2889], ["Ge", "4a", 0.2181, 0.3239, 0.95], ["Ge", "4a", 0.282, 0.1679, 0.5973], ["Ge", "4a", 0.3529, 0.3911, 0.2349], ["Ge", "4a", 0.4257, 0.0692, 0.8897], ["F", "4a", 0.0624, 0.1428, 0.4365], ["F", "4a", 0.069, 0.3287, 0.2165], ["F", "4a", 0.0784, 0.0234, 0.7126], ["F", "4a", 0.138, 0.4568, 0.9039], ["F", "4a", 0.1598, 0.143, 0.0077], ["F", "4a", 0.2186, 0.4269, 0.1117], ["F", "4a", 0.2189, 0.2257, 0.7831], ["F", "4a", 0.2802, 0.4941, 0.3898], ["F", "4a", 0.3004, 0.1954, 0.9901], ["F", "4a", 0.338, 0.023, 0.7026], ["F", "4a", 0.3481, 0.3659, 0.6574], ["F", "4a", 0.3734, 0.136, 0.4486], ["F", "4a", 0.4312, 0.4956, 0.3457], ["F", "4a", 0.4464, 0.3779, 0.0875], ["F", "4a", 0.4896, 0.1147, 0.292], ["F", "4a", 0.4931, 0.0079, 0.0452]], "relaxed_in": "r²SCAN+rVV10", "starting_structure": "a calculated one from the Materials Project"}, "ground_state": {"method": "r²SCAN+rVV10", "program": "dft", "energy_above_hull_meV_per_atom": 9, "magnetic_order": "none"}, "notes_on_the_results": {"notes": ["Light that passes straight through the layers has indices of 1.654 and 1.709, which differ by 0.056.", "For a field straight across the layers the static permittivity is 21.1. Of the 17.9 that the ions add to the mean permittivity, 2.74 comes from the vibration at 47 cm⁻¹ (kinetic energy 56% Ge and 44% F) and 1.93 from that at 99 cm⁻¹ (58% F and 42% Ge). The lowest vibration that adds 0.1 or more is at 32 cm⁻¹ (67% Ge and 33% F), and adds 1.18. The polar vibrations' mean frequency, weighted by what each adds and taken over inverse squares, is 65 cm⁻¹.", "The lowest optical vibration's kinetic energy is 67% Ge and 33% F, and the highest one's 93% F."]}, "run_times": {"this_property": ["r²SCAN+rVV10 finite-difference Γ-point phonons with their ground state (46 atoms, 18 k-points): 29 min on 16 vCPUs (Intel Xeon).", "r²SCAN DFPT permittivity and Born charges with their ground state (46 atoms, 18 k-points, further k-points of its own for the field's response): 34 s on 16 vCPUs (AMD EPYC 9R45).", "Together these used 8.0 vCPU-hours."]}}